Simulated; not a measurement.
{"formula": "KTl4Cl5", "space_group": "Immm", "property": "refractive index and optical absorption", "method": {"name": "r²SCAN+rVV10 by independent particles, moved to HSE06's gap, without excitons, local fields, phonons or spin–orbit coupling", "program": "dft", "known_error": "In our tests on 54 crystals with direct gaps over 1.2 eV, it missed the refractive index measured below the gap by 3% on average, while Abbe numbers were about a quarter too high, and absorption near the edge was often only half the measured."}, "notes": ["The onsets share the error of HSE06's gap. In our tests on ten halides of Tl or Pb, HSE06 without spin–orbit coupling missed the measured gap by 0.3 eV on average, either way.", "In our tests on five halides of Tl or Pb, HSE06's gap with the coupling was 0.4 to 1.0 eV narrower than the measured one.", "Coordinates of k are in the reciprocal axes of the conventional cell.", "The remaining notes are on the crystal's structure and ground state.", "Without spin–orbit coupling, the gap in r²SCAN+rVV10 of a halide of Tl or Pb is typically about 10% too narrow.", "With spin–orbit coupling a gap in r²SCAN+rVV10 is usually too narrow, so it needn't be nearer the real one than the gap without."], "caution": "Some of these results are doubtful; see the notes after them.", "structure": {"cell": {"a": 4.456, "b": 6.331, "c": 22.552}, "sites": [["K", "2a", 0, 0, 0], ["Tl", "4i", 0, 0, 0.1979], ["Tl", "4i", 0, 0, 0.3996], ["Cl", "2d", 0.5, 0, 0.5], ["Cl", "4j", 0.5, 0, 0.0951], ["Cl", "4j", 0.5, 0, 0.2977]], "relaxed_in": "r²SCAN+rVV10", "starting_structure": "a calculated one from the Alexandria database"}, "values": {"refractive_index_at_long_wavelengths": 1.99, "electronic_permittivity": 3.97, "refractive_index_at_589_nm": 2.07, "refractive_index_at_589_nm_by_polarisation": {"along a": 2.06, "along b": 2.09, "along c": 2.06}, "birefringence_at_long_wavelengths": 0.025, "birefringence_at_589_nm": 0.032, "abbe_number": 17, "onset_of_direct_absorption_at_1_per_μm_eV": 3.43, "onset_above_band_gap_eV": 0.05, "onset_of_direct_absorption_at_10_per_μm_eV": 4.09, "direct_absorption_at_589_nm_per_μm": 0, "efficiency_of_an_ideal_solar_cell_0.5_μm_thick_by_direct_absorption_percent": 1.5}, "ground_state": {"method": "r²SCAN+rVV10", "program": "dft", "energy_above_hull_meV_per_atom": 31, "magnetic_order": "none"}, "notes_on_the_results": {"notes": ["Every transition is moved up by 0.52 eV, which makes the least direct gap 3.42 eV, as in HSE06. The band gap in HSE06 is 3.38 eV, and without phonons nothing is absorbed between the two.", "The transition across r²SCAN+rVV10's least direct gap, at the zone-boundary point k = (0.5, 0.5, 0), is allowed: its Kane energy 2|p|²/m is 1.42 eV, as a mean over polarisations (2.8 along a, 1.4 along b and 0.00 along c).", "The polarisations' onsets lie close together: their spread, from where one reaches 1 per μm to where all do, is 0.03 eV.", "Up to 10 eV, the mean ε₂, smoothed by 0.1 eV, has peaks of 7.2 at 6.4 eV and 4.1 at 8.0 eV.", "Spin–orbit coupling, which is left out, narrows the least direct gap by 0.23 eV, and may move the onsets by as much."]}, "run_times": {"this_property": ["HSE06 single point with band energies (10 atoms, 25 k-points, bands at 5 k-points): 8 s on 16 vCPUs (AMD EPYC).", "r²SCAN+rVV10 single point with independent-particle optics (10 atoms, 64 k-points, 104 bands, k·p interpolation between the k-points): 38 s on 4 vCPUs (AMD EPYC).", "r²SCAN+rVV10 single point with independent-particle optics (10 atoms, 64 k-points, 1 k-point for the optics, 24 empty bands): 21 s on 4 vCPUs (AMD EPYC).", "Together these used 6.1 vCPU-minutes."]}}